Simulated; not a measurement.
{"formula": "MgAu2In2", "space_group": "Pmmn", "property": "optical response and colour of a metal", "method": {"name": "r²SCAN", "program": "dft", "known_error": "In our tests on 21 metals, its reflectance near 633 nm missed the measured one by 4 percentage points in the median, but by 19 to 28 in copper, TiN and AuAl₂, and in an earlier test by 38 in VN."}, "notes": ["The spectrum is that of independent particles, without local fields or spin–orbit coupling. The free electrons' damping isn't calculated, but taken as 0.1 eV. The transitions between bands are smeared by 0.1 eV, and their lifetimes, which would smooth peaks and dips, are left out.", "A reflectance is a flat surface's at normal incidence, and the colour is that of its mirror reflection in daylight. They and ε are means over polarisations. The film is free-standing and has that mean ε, and the sunlight is AM1.5G. The sphere is far smaller than the wavelength, and a value for a range is a mean over photon energy. The dip is the lowest clear local minimum from 390 to 750 nm, and its place is only rough.", "r²SCAN puts the filled d bands of Au too high, so any transitions from them begin too low, in a true metal by some tenths of an eV.", "The lowest plasmon is taken as the first energy at which ε₁ rises through zero with an ε₂ under 2, or under 5 if that zero is sharp. The strongest peak of energy loss can lie far higher. Over 8 eV ε₁ often grazes zero, so the plasmon can be many eV wide, and another zero could have counted. Its energy hasn't been tested against measurement."], "structure": {"origin_choice": 2, "cell": {"a": 4.679, "b": 4.693, "c": 9.665}, "sites": [["Mg", "2a", 0.25, 0.25, 0.1713], ["Au", "2b", 0.25, 0.75, 0.0117], ["Au", "2b", 0.25, 0.75, 0.6653], ["In", "2a", 0.25, 0.25, 0.4967], ["In", "2a", 0.25, 0.25, 0.8242]], "relaxed_in": "r²SCAN", "starting_structure": "a calculated one from the Alexandria database"}, "values": {"unscreened_plasma_energy_of_free_electrons_eV": 6.87, "least_unscreened_plasma_energy_over_polarisations_eV": 5.34, "polarisation_of_plasmon_and_onset": "along b", "lowest_plasmon_eV": 10.46, "interband_onset_eV": null, "reflectance_percent": {"450 nm": 63, "550 nm": 64, "633 nm": 68, "650 nm": 69}, "permittivity_at_633_nm": {"ε1": -11, "ε2": 18}, "dip_in_reflectance": {"wavelength_nm": 490, "reflectance_percent": 62}, "interband_ε2": {"0.5 eV": 49, "0.75 eV": 37, "1 eV": 30, "1.25 eV": 26, "1.5 eV": 23, "2 eV": 17, "3 eV": 14, "5 eV": 3.0}, "plasmonic_quality_−ε1/ε2_at_633_nm": 0.6, "colour_CIELAB": {"L*": 84, "a*": 2, "b*": 1, "C*": 3}, "sunlight_absorbed_by_an_opaque_piece_percent": 28, "daylight_through_a_10_nm_film_percent": 23, "width_of_hyperbolic_range_eV": 0.0, "absorption_of_a_small_sphere_in_water_um2_per_um3": {"400 to 700 nm": 14, "700 to 1350 nm": 3.6}, "mean_interband_ε2_from_800_to_2500_nm": 32}, "ground_state": {"method": "r²SCAN", "program": "dft", "energy_above_hull_meV_per_atom": 19, "magnetic_order": "none"}, "notes_on_the_results": {"notes": ["The free electrons' plasma energy is 6.87 eV (7.2 along a, 7.8 along b and 5.3 along c). The plasmon is given for light polarised along b, where the crystal conducts best. With the transitions between bands, the lowest plasmon lies at 10.46 eV, where that polarisation's ε₁ rises through zero and ε₂, with the free electrons' part, is 1.4.", "For light polarised along b, the ε₂ of the transitions between bands is already over 1 at 0.3 eV, the lowest energy that is looked at, so no onset is given. A clear window, in which it stays under 1 just above the plasmon, is looked for only where the plasmon lies under 5 eV.", "At 633 nm, by axis, ε is −9.6 + 18i along a, −16 + 12i along b and −7.3 + 25i along c. Depending on the polarisation, it reflects 64% along a, 77% along b and 63% along c, a contrast of 14 points.", "The absorption of a small sphere of it in water has no strong, clear peak between 0.5 and 5 eV, but rises to 173 μm² per μm³ by 5 eV. The sphere's plasmon needs ε₁ near −3.5 and a small ε₂."]}, "run_times": {"this_property": ["r²SCAN single point with independent-particle optics (10 atoms, 294 k-points, 147-point k-mesh for the optics, 137 bands, k·p interpolation between the k-points): 1.7 min on 4 vCPUs (AMD EPYC)."]}}